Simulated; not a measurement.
{"formula": "TaNbCSe2", "space_group": "P3m1", "property": "orbital make-up of the electronic states", "method": {"name": "r²SCAN+rVV10, with Löwdin's projections of the states", "program": "our DFT code", "known_error": "In our tests on 61 crystals, our DFT code and VASP agreed within 0.05 eV on a centre and 1 point on a share nine times in ten, but another choice of orbitals often changes a share by 10 to 60% of itself, and typically moves a centre by 0.1 eV, or by 0.3 for an early metal's d and 0.7 for a metal's p."}, "notes": ["Our DFT code projects the states on free atoms' orbitals, made orthogonal by Löwdin's method, and our own script averages over energy, so counts and shares are approximate.", "A shell's centre is the mean energy of the middle 80% of its filled states, over all its element's atoms, and its marks are the means around their 10% and 90% points. Its count includes its share of the bonds, so a formally empty shell has one too.", "Energies are from the Fermi level, and states are counted down to −17 eV. A shell may have gaps between its marks, so its centre is a mean and needn't be a level. Weight in a distant band can pull a mark far out, and the centre too.", "Densities of states are of both spins, and are converged to about 5%, except beside narrow peaks and in dips. Those at the Fermi level are averaged over about 0.1 eV, so beside a steep edge they take in its tail.", "The rest of the states lies in shells that aren't named, such as most elements' outer s, or in no orbital, as between the atoms. Most metals' empty p shells aren't projected on, so their neighbours' counts and shares take in part of that weight.", "These states are calculated without spin–orbit coupling, which would split Se 4p and Ta 5d."], "values": {"filled_shells": {"Ta 5d": {"electrons_per_atom": 3.8, "centre_eV": null, "lower_mark_eV": null, "upper_mark_eV": -1.2}, "Nb 4d": {"electrons_per_atom": 4.0, "centre_eV": null, "lower_mark_eV": null, "upper_mark_eV": -1.0}, "C 2p": {"electrons_per_atom": 3.3, "centre_eV": -4.78, "lower_mark_eV": -6.5, "upper_mark_eV": -2.4}, "Se 4p": {"electrons_per_atom": 4.3, "centre_eV": -3.37, "lower_mark_eV": -5.6, "upper_mark_eV": -1.3}}, "states_at_the_fermi_level_per_eV_per_atom": 0.18, "mean_states_per_eV_per_atom_in_ranges_from_the_fermi_level": {"−1.5 to 0 eV": 0.33, "−0.3 to 0 eV": 0.15, "0 to 0.3 eV": 0.22, "0 to 1.5 eV": 0.3}, "shares_at_the_fermi_level_percent": {"Nb 4d": 34, "Ta 5d": 28, "Se 4p": 28, "C 2p": 6, "the rest": 3}, "states_at_the_fermi_level_per_eV_per_atom_of_its_element": {"Ta 5d": 0.25, "Nb 4d": 0.3, "C 2p": 0.055, "Se 4p": 0.13}}, "structure": {"cell": {"a": 3.321, "c": 9.068}, "sites": [["Ta", "1a", 0, 0, 0], ["Nb", "1b", "1/3", "2/3", 0.2549], ["C", "1c", "2/3", "1/3", 0.124], ["Se", "1a", 0, 0, 0.4518], ["Se", "1b", "1/3", "2/3", 0.8042]], "relaxed_in": "r²SCAN+rVV10", "starting_structure": "a calculated one from the Open Quantum Materials Database"}, "ground_state": {"method": "r²SCAN+rVV10", "program": "our DFT code", "energy_above_hull_meV_per_atom": 0, "magnetic_order": "none"}, "notes_on_the_results": {"notes": ["Part of Ta 5d lies far down, among the s bands, which pull its lower mark down to −10.0 eV, and can pull its centre too, which comes out at −4.13 eV, so neither is given as a value.", "Part of Nb 4d lies far down, among the s bands, which pull its lower mark down to −9.4 eV, and can pull its centre too, which comes out at −3.76 eV, so neither is given as a value.", "Within 1.5 eV of the Fermi level the density of states, per eV and atom and averaged over about 0.1 eV, is highest (0.67) at −1.15 eV. It stays above half of that from −1.33 to −0.63 eV. Within 1.5 eV of the Fermi level it is lowest (0.13) at −0.20 eV."]}, "run_times": {"this_property": ["Our DFT code, r²SCAN+rVV10 single point with density of states (5 atoms, 576 k-points, 4,232-point k-mesh for the density of states): 18 s on 16 vCPUs (AMD EPYC)."]}}